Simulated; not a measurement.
{"formula": "Na2BiCuF8", "space_group": "P-1", "property": "band gap", "method": {"name": "HSE06, without phonons or spin–orbit coupling, but for the values that name the coupling", "program": "dft", "known_error": "In our tests on 80 compounds of Cu or Ag, HSE06 missed the measured gap by 0.35 eV on average, and was usually too narrow."}, "notes": ["The change that spin–orbit coupling makes to the gap is from HSE06 made self-consistent with it.", "Coordinates of k are in the reciprocal axes of the conventional cell."], "values": {"band_gap_eV": 1.33, "gap_type": "indirect", "valence_top_at": "zone-boundary point k = (0.5, 0, −0.5)", "conduction_bottom_at": "zone-boundary point k = (0, 0, 0.5)", "least_direct_gap_eV": 1.51, "least_direct_gap_at": "zone-boundary point k = (0.5, 0, −0.5)", "band_gap_with_spin_orbit_eV": 1.29, "least_direct_gap_with_spin_orbit_eV": 1.47}, "structure": {"cell": {"a": 3.701, "b": 5.029, "c": 9.156, "alpha": 85.61, "beta": 90.56, "gamma": 86.6}, "sites": [["Na", "2i", 0.5031, 0.4715, 0.2822], ["Bi", "1a", 0, 0, 0], ["Cu", "1b", 0, 0, 0.5], ["F", "2i", 0.0157, 0.3266, 0.8222], ["F", "2i", 0.0387, 0.1758, 0.3289], ["F", "2i", 0.3571, 0.767, 0.4624], ["F", "2i", 0.4901, 0.2048, 0.092]], "relaxed_in": "r²SCAN", "starting_structure": "a calculated one from the Alexandria database"}, "ground_state": {"method": "r²SCAN", "program": "dft", "energy_above_hull_meV_per_atom": 86, "band_gap_eV": 0.3, "band_gap_with_spin_orbit_eV": 0.27, "magnetic_order": "none"}, "notes_on_the_results": {"notes": ["The coupling changes the ground state's gap by at most a third, and on average narrows its direct gaps by under a third of the least one, so the bands are taken not to be inverted by it."]}, "run_times": {"this_property": ["HSE06 single point with band energies, 3 runs (12 atoms): from 19 s (50 k-points, bands at 8 k-points) to 29 s (96 k-points, bands at 6 k-points) on 16 vCPUs (Intel Xeon), summing to 69 s.", "HSE06+SOC single point (12 atoms, 64 k-points): 3.6 min on 16 vCPUs (Intel Xeon).", "Together these used 75 vCPU-minutes."]}}